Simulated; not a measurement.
{"formula": "C14H28CuN2O12S2", "space_group": "P-1", "property": "refractive index and optical absorption", "method": {"name": "r²SCAN+rVV10 by independent particles, moved to HSE06's gap, without excitons, local fields, phonons or spin–orbit coupling", "program": "dft", "known_error": "We have no test on magnets, and in our tests on 54 other crystals with direct gaps over 1.2 eV, it missed the refractive index measured below the gap by 3% on average."}, "notes": ["In a magnet one shift for all transitions is crude, and those within an ion's own shell, which colour many such crystals, are missing. Local fields, which are strong in a molecule or a molecular ion, would lower the index most along its bonds, and can halve the birefringence, though they hardly changed a carbonate's.", "The onsets share the error of HSE06's gap. In our tests on nine magnetic oxides of copper, HSE06's gap was always wider than the measured one, by 1.4 eV on average.", "Coordinates of k are in the reciprocal axes of the conventional cell.", "The remaining notes are on the crystal's structure and ground state.", "r²SCAN binds monovalent Cu in oxides too weakly against divalent Cu and the metal, by about 0.1 eV for each Cu atom in our test against measurement. So it makes Cu₂O unstable against CuO and Cu, though the real one is stable.", "Without a U, the gap in r²SCAN+rVV10 of a compound with moments on an open d shell can be several times too narrow.", "r²SCAN+rVV10 can choose the wrong magnetic order, or give one to a crystal that really has none."], "caution": "Some of these results are doubtful; see the notes after them.", "values": {"refractive_index_at_long_wavelengths": 1.61, "electronic_permittivity": 2.59, "refractive_index_at_589_nm": 1.63, "refractive_index_at_589_nm_by_polarisation": {"at 46° from c": 1.52, "at 13° from a": 1.68, "at 46° from b": 1.68}, "birefringence_at_long_wavelengths": 0.15, "birefringence_at_589_nm": 0.163, "abbe_number": 43, "onset_of_direct_absorption_at_1_per_μm_eV": 4.39, "onset_above_band_gap_eV": 0.88, "onset_of_direct_absorption_at_10_per_μm_eV": 6.38, "direct_absorption_at_589_nm_per_μm": 0, "efficiency_of_an_ideal_solar_cell_0.5_μm_thick_by_direct_absorption_percent": 0.3}, "structure": {"cell": {"a": 6.485, "b": 8.125, "c": 11.021, "alpha": 79.02, "beta": 76.04, "gamma": 72.86}, "sites": [["N", "2i", 0.3257, 0.5855, 0.81], ["H", "2i", 0.002, 0.5728, 0.5827], ["H", "2i", 0.0828, 0.2134, 0.6048], ["H", "2i", 0.1707, 0.6701, 0.8314], ["H", "2i", 0.1564, 0.9826, 0.2974], ["H", "2i", 0.1586, 0.6801, 0.0918], ["H", "2i", 0.2445, 0.4203, 0.7161], ["H", "2i", 0.3014, 0.1387, 0.9021], ["H", "2i", 0.3511, 0.7747, 0.054], ["H", "2i", 0.3425, 0.4859, 0.8837], ["H", "2i", 0.3792, 0.9584, 0.8492], ["H", "2i", 0.4412, 0.6543, 0.8012], ["H", "2i", 0.4282, 0.2536, 0.4329], ["H", "2i", 0.4804, 0.9652, 0.385], ["H", "2i", 0.5219, 0.4314, 0.6716], ["Cu", "1a", 0, 0, 0], ["C", "2i", 0.0599, 0.778, 0.4335], ["C", "2i", 0.1078, 0.6578, 0.5378], ["C", "2i", 0.194, 0.8887, 0.3782], ["C", "2i", 0.2931, 0.6444, 0.5857], ["C", "2i", 0.3513, 0.5079, 0.6932], ["C", "2i", 0.3761, 0.8787, 0.4279], ["C", "2i", 0.4266, 0.7565, 0.5304], ["O", "2i", 0.0801, 0.1867, 0.1246], ["O", "2i", 0.14, 0.468, 0.122], ["O", "2i", 0.1897, 0.7941, 0.0773], ["O", "2i", 0.2481, 0.0554, 0.8711], ["O", "2i", 0.3768, 0.2742, 0.9718], ["O", "2i", 0.4013, 0.2062, 0.1922], ["S", "2i", 0.2459, 0.2854, 0.105]], "relaxed_in": "r²SCAN+rVV10", "starting_structure": "a measured one from the Crystallography Open Database"}, "ground_state": {"method": "r²SCAN+rVV10", "program": "dft", "energy_above_hull_meV_per_atom": 133, "magnetic_order": "ferromagnetic", "kind_of_order_is_decided_in_this_method": false}, "notes_on_the_results": {"notes": ["Every transition is moved up by 1.69 eV, which makes the least direct gap 3.51 eV, as in HSE06. That is also its band gap.", "The transition across r²SCAN+rVV10's least direct gap, at the zone-boundary point k = (0.5, 0.5, 0.5), is forbidden or nearly so: its Kane energy 2|p|²/m is under 0.01 eV. The first transition at that point whose mean Kane energy is 1 eV or more lies 2.87 eV higher.", "Direct absorption that is under 1 per μm, but can still matter in a thick piece, begins at the least direct gap of 3.51 eV.", "Some polarisation reaches 1 per μm at 3.62 eV, but from 3.67 to 4.31 eV none does, and only at 6.65 eV do they all. The first polarisation lies at 13° from b and the last at 42° from b, 54° apart. In between, the strongest absorption falls back to 0.00 per μm, at 5.22 eV.", "Up to 11 eV, the mean ε₂, smoothed by 0.1 eV, has peaks of 0.19 at 5.8 eV and 4.7 at 6.9 eV.", "A weaker band lies below the main absorption, and the onset at 1 per μm may be either's.", "The remaining notes are on the crystal's structure and ground state.", "The magnetic order is undecided, since the lowest states are too close to rank with confidence."]}, "run_times": {"this_property": ["HSE06 single point with band energies (59 atoms, 18 k-points, bands at 8 k-points, spin-polarised): 56 s on 32 vCPUs (Intel Xeon).", "r²SCAN+rVV10 single point with independent-particle optics (59 atoms, 90 k-points, 234 bands, k·p interpolation between the k-points, spin-polarised): 1.8 min on 16 vCPUs (AMD EPYC).", "r²SCAN+rVV10 single point with independent-particle optics (59 atoms, 90 k-points, 1 k-point for the optics, 75 empty bands, spin-polarised): 96 s on 16 vCPUs (AMD EPYC).", "Together these used 84 vCPU-minutes."]}}